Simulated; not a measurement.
{"formula": "AgZn3InS5", "space_group": "P1", "property": "point defect", "of": {"defect": "Zn vacancy", "site": ["Zn", "1a", 0.4966, 0.3366, 0.0077]}, "method": {"name": "r²SCAN supercell at one k-point, searched from several starting structures in PBEsol, corrected for its size, and set against HSE06's band edges", "program": "VASP 6.6.1, with our DFT code for the band edges and the permittivity, and pydefect 0.10.1 for the correction", "known_error": "This sort of defect wasn't checked systematically, but donors' levels deeper than 0.1 eV were 0.4 eV from measured ones on average, and anion vacancies' 0.6 eV, and localised holes were up to 0.8 eV too deep; formation energies were 0.5 eV off for Schottky and Frenkel pairs, nearly all in halides, and a like calculation of neutral oxygen vacancies was 0.8 eV off."}, "notes": ["The remaining notes are on the crystal's structure and ground state.", "r²SCAN puts Cu's and Ag's filled d levels too high, so such a compound's gap is typically 0.6 to 1.1 eV too narrow, and can close."], "caution": "Some of these results are doubtful; see the notes after them.", "structure": {"cell": {"a": 6.433, "b": 6.788, "c": 10.397, "alpha": 70.84, "beta": 89.95, "gamma": 89.91}, "sites": [["Ag", "1a", 0, 0, 0], ["Ag", "1a", 0.498, 0.5224, 0.6046], ["Zn", "1a", 0.0013, 0.1942, 0.5921], ["Zn", "1a", 0.4951, 0.9396, 0.7926], ["Zn", "1a", 0.4966, 0.3366, 0.0077], ["Zn", "1a", 0.496, 0.1272, 0.4069], ["Zn", "1a", 0.9893, 0.3921, 0.2111], ["Zn", "1a", 0.9945, 0.8012, 0.4052], ["In", "1a", 0.4966, 0.7371, 0.1987], ["In", "1a", 0.9962, 0.603, 0.803], ["S", "1a", 0.3585, 0.8151, 0.3969], ["S", "1a", 0.3602, 0.1768, 0.5982], ["S", "1a", 0.3605, 0.3867, 0.2072], ["S", "1a", 0.3802, 0.6019, 0.8181], ["S", "1a", 0.3932, 0.0177, 0.9891], ["S", "1a", 0.8579, 0.9498, 0.785], ["S", "1a", 0.8591, 0.3456, 0.0143], ["S", "1a", 0.8622, 0.1266, 0.4004], ["S", "1a", 0.8807, 0.7168, 0.2165], ["S", "1a", 0.8926, 0.5239, 0.596]], "relaxed_in": "r²SCAN", "starting_structure": "a calculated one from the Materials Project"}, "values": {"host_band_gap_eV": 2.41, "stable_charges": [2, 0, -1, -2], "further_charges_may_be_stable": true, "transition_levels": [{"charges": "+2/0", "above_valence_band_eV": 0.23, "below_conduction_band_eV": 2.17}, {"charges": "0/-1", "above_valence_band_eV": null, "below_conduction_band_eV": null}, {"charges": "-1/-2", "above_valence_band_eV": 0.96, "below_conduction_band_eV": 1.44, "kind": "hole localised at the defect"}], "formation_energy_with_fermi_level_at_valence_band_top_eV": {"+2": 1.62, "0": 2.08, "-1": 2.63, "-2": 3.6}, "formation_energy_with_fermi_level_in_mid_gap_eV": 1.19, "growth_for_these_energies": {"favours_the_defect": "most", "chemical_potentials_from_elements_at_0_K_eV": {"Zn": -1.96}, "in_equilibrium_with": ["the phases into which the crystal would decompose, in its place", "elemental S", "solid ZnS from the Materials Project"]}, "opposite_growth": {"chemical_potentials_from_elements_at_0_K_eV": {"Zn": -1.28}, "in_equilibrium_with": ["the phases into which the crystal would decompose, in its place", "elemental Ag", "solid ZnS from the Materials Project", "solid AgInS₂ from the Materials Project", "solid AgIn₅S₈ from the Materials Project"], "adds_to_formation_energy_eV": 0.69}, "unpaired_electrons": {"+2": 0, "0": 0, "-1": 1, "-2": 0}, "capture_of_a_carrier": {"charge_before": -1, "captures": "electron", "zero_phonon_line_eV": 1.44, "relaxation_energy_eV": 0.3, "mean_phonon_energy_meV": 27, "huang_rhys_factor": 11.0, "classical_barrier_to_nonradiative_capture_eV": 1.11, "emission_peak_if_radiative_eV": 1.15, "emission_width_at_300_K_eV": 0.3}}, "ground_state": {"method": "r²SCAN", "program": "our DFT code", "energy_above_hull_meV_per_atom": 15, "magnetic_order": "none"}, "notes_on_the_results": {"notes": ["Charges from +2 to −2 were calculated, in a supercell of 80 atoms whose images lie 12.2 Å apart. There, at one mean-value k-point, away from Γ, VASP relaxed 39 defect structures with PBEsol, and then, with r²SCAN, the best at each charge that the defect held. A relaxation stops, often at its first step in the second functional, once it is predicted to gain under 4 meV more in the first or 8 meV in the second, and that gain is counted. One that runs out of steps may have up to 50 meV left. The size correction (after Kumagai and Oba) uses a static permittivity of 8.7 to 9.1 by axis. Of three sites it is on the one that is lowest at a charge of −2, by 0.37 and 0.41 eV in PBEsol. Its other charges were started only there, and on another site its levels may differ. Of the six sites that Zn has, only three were calculated.", "Aligned by the mean electrostatic potential, HSE06's valence-band top lies 0.48 eV below r²SCAN's, and its conduction-band bottom 0.19 eV above r²SCAN's, whose gap is 1.74 eV with the supercell's settings. Unless it is said below, a deep level stays put while those edges move, so its depth changes by that edge's shift.", "The level (+2/0) takes more than one electron at once, and there the charge +1 lies at most 0.23 eV higher (which is what a free hole adds to the charge of 0), so the size of any negative U isn't known. The level (0/−1) isn't settled, since if the localised hole comes out too deep, it comes out too near the valence band. The crossing (0/−2) doesn't depend on that, and lies 0.76 eV above the valence-band top. At the level (−1/−2) the hole is localised on and around one S (one with 1 Ag, 1 In and 1 Zn neighbours). Its energy is taken from the orbital that it empties, in the distorted cell with that orbital filled, since r²SCAN would spread it out, and moves with the valence-band top from r²SCAN to HSE06.", "At a charge of −2, its 4 nearest S (at first 2.31 to 2.38 Å away) move about 0.05 Å inwards. At a charge of 0, one S atom nearby moves 1.0 Å, and then has 1 S at 2.10 Å, 1 Zn at 2.48 Å and 1 In at 2.56 Å, while one other S atom moves 0.8 Å. At a charge of +2, one S atom nearby moves 2.7 Å, into the empty site, and then has 2 S at 2.11 Å. At a charge of −1 the defect has the localised hole. 41% of its orbital is on one S, with 23% on one Ag and 6% on another S nearby. The first S's bond to Zn, of 2.26 Å, lengthens by 0.07 Å, its bond to In, of 2.40 Å, lengthens by 0.09 Å, and its bond to Ag, of 2.51 Å, shortens by 0.05 Å. The S moves 0.23 Å relative to those neighbours.", "These energies put the crystal 15 meV per atom above its competing phases of other formulas, which is within the functional's error, so it is taken as level with them, which narrows the chemical potentials' range or fixes them.", "At a charge of −1 the defect can capture an electron from the conduction-band bottom, which frees 1.44 eV. The atoms then move, by 3.1 amu^½ Å in mass-weighted distance, and give 0.30 eV to phonons, so the emission peaks at 1.15 eV. Of that relaxation, 0.09 eV is the correction for the cell's size, mostly for the ions' polarisation beyond it. The motion and its forces are only those within the cell. By the forces that set off that motion, the phonons' mean energy is 27 meV, and so the Huang–Rhys factor is 11. That makes the band 0.21 eV wide at half its height in the cold, and 0.30 eV at 300 K. The two states' parabolas cross 1.1 eV up, which is the classical barrier to capture without light. Any error in HSE06's gap passes into these energies. Stiff modes rule the phonons' mean energy, so the Huang–Rhys factor is a lower bound. In our tests in GaN, this method's emission peaks were 0.15 to 0.9 eV too low.", "At a charge of 0 or above, the vacancy's holes can bond the anions around it in many ways. So further starting structures brought those anions together, or moved one towards the empty site. The most promising new structures, if any, were also relaxed in r²SCAN, and count where it finds them clearly lower. A still lower one isn't ruled out. That near the valence-band top, and at so high a charge, (+2/0) may not lie in the gap at all, given the error of the correction for the cell's size.", "With the Fermi level at the valence-band top, In on Zn's site and a distant vacancy of In together cost 0.9 eV less, so there this vacancy may turn into such a pair.", "These numbers aren't settled, and are only for information. Counted from the valence-band top, the runs put the level (0/−1) at 0.55 eV.", "With the Fermi level less than 0.61 eV below the conduction-band bottom its energy is below zero, so it would form until it had pushed the Fermi level back.", "The level (+2/0) lies inside r²SCAN's own valence band, and would leave the gap if it moved with that edge to HSE06's. The charge −1 is stable by only 0.21 eV, which is within this method's error, so it may not be stable at all. Only the nearest neighbours are listed, so longer bonds may be left out. HSE06 often makes so wide a gap too narrow, by a few tenths of an eV or, in the widest, by over 2 eV, so levels may lie further from one edge or both than is given, and one just inside the true gap may be missed. The edges' error also passes into the formation energies of charged states, and of those with a shallow or localised carrier."]}, "run_times": {"this_property": ["Our DFT code, r²SCAN single point (20 atoms, 24 k-points): 15 s on 4 vCPUs (AMD EPYC).", "Our DFT code, HSE06 single point (20 atoms, 24 k-points): 79 s on 32 vCPUs (AMD EPYC).", "Our DFT code, r²SCAN single point with band energies (20 atoms, 54 k-points, bands at 4 k-points): 31 s on 4 vCPUs (AMD EPYC).", "Our DFT code, r²SCAN DFPT Γ-point phonons, permittivity and Born charges with their ground state (20 atoms, 36 k-points, further k-points of its own for the field's response): 11 s on one H100 GPU.", "pydefect, finite-size charge corrections, 37 runs: 2 to 4 s each on 4 vCPUs, summing to 81 s.", "Its runs, timed or not, include those on the perfect crystal, and any on an element, but not those behind its hull of competing phases."]}}